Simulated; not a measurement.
{"formula": "RbGe3NbO9", "space_group": "P-6c2", "property": "refractive index and optical absorption", "method": {"name": "r²SCAN by independent particles, moved to HSE06's gap, without excitons, local fields, phonons or spin–orbit coupling", "program": "dft", "known_error": "In our tests on 54 crystals with direct gaps over 1.2 eV, it missed the refractive index measured below the gap by 3% on average, while Abbe numbers were about a quarter too high, and absorption near the edge was often only half the measured."}, "notes": ["The onsets share the error of HSE06's gap. In our tests on 35 oxides of early transition metals to which it gave over 4 eV, HSE06's gap was always wider than the measured one, mostly an edge of absorption, by 1.0 eV on average.", "The remaining notes are on the crystal's structure and ground state.", "In a wide-gap oxide of Ti, V, Nb, Ta, Mo or W, the gap in r²SCAN is typically 0 to 15% below the measured edge of absorption, by our tests."], "structure": {"cell": {"a": 7.072, "c": 10.218}, "sites": [["Rb", "2a", 0, 0, 0], ["Ge", "6k", 0.4539, 0.0442, 0.25], ["Nb", "2c", "1/3", "2/3", 0], ["O", "6k", 0.4031, 0.2641, 0.25], ["O", "12l", 0.1059, 0.4359, 0.1105]], "relaxed_in": "r²SCAN", "starting_structure": "a measured one from the Crystallography Open Database"}, "values": {"refractive_index_at_long_wavelengths": 1.74, "electronic_permittivity": 3.04, "refractive_index_at_589_nm": 1.78, "refractive_index_at_589_nm_by_polarisation": {"across c": 1.76, "along c": 1.8}, "birefringence_at_long_wavelengths": 0.038, "birefringence_at_589_nm": 0.045, "abbe_number": 35, "onset_of_direct_absorption_at_1_per_μm_eV": 5.25, "onset_above_band_gap_eV": 0.13, "onset_of_direct_absorption_at_10_per_μm_eV": 5.46, "direct_absorption_at_589_nm_per_μm": 0, "efficiency_of_an_ideal_solar_cell_0.5_μm_thick_by_direct_absorption_percent": 0.0}, "ground_state": {"method": "r²SCAN", "program": "dft", "energy_above_hull_meV_per_atom": 10, "magnetic_order": "none"}, "notes_on_the_results": {"notes": ["Every transition is moved up by 1.16 eV, which makes the least direct gap 5.21 eV, as in HSE06. The band gap in HSE06 is 5.13 eV, and without phonons nothing is absorbed between the two.", "The transition across r²SCAN's least direct gap, at M, is forbidden or nearly so: its Kane energy 2|p|²/m is under 0.01 eV. The first transition at that point whose mean Kane energy is 1 eV or more lies 0.96 eV higher.", "Some polarisation reaches 1 per μm at 5.22 eV, and at 5.43 eV all of them do, a spread of 0.21 eV. By axis, it is first reached at 5.43 eV across c and 5.22 eV along c.", "Up to 12 eV, the mean ε₂, smoothed, has peaks of 4.5 at 6.4 eV and 2.0 at 9.2 eV."]}, "run_times": {"this_property": ["HSE06 single point with band energies (28 atoms, 18 k-points, bands at 2 k-points): 42 s on 16 vCPUs (AMD EPYC).", "r²SCAN single point with independent-particle optics, 2 runs (28 atoms, 48 k-points): 40 s (1 k-point for the optics, 61 empty bands) and 15 min (101 empty bands) on 4 vCPUs (AMD EPYC).", "Together these used 74 vCPU-minutes."]}}